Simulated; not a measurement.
{"formula": "Sc7Au3N2", "space_group": "Cmmm", "property": "relaxed structure and formation energy", "method": {"name": "r²SCAN", "program": "our DFT code", "known_error": "On alloys and other crystals with few anions or none in our tests, it missed measured formation enthalpies by 0.05 eV per atom and volumes by 1.5% on average. Its competing phases and elements may have used any of our builds. Put on one zero, their energies agreed within 0.13 meV per atom in nine of ten, but about one magnetic run in fifty ended in another state."}, "notes": ["A learned potential took the relaxation's first steps, and DFT finished it. No distortion of lower symmetry was looked for, except any that an order of spins or orbitals brings, so the crystal may be unstable against one.", "The values with spin–orbit coupling rest on a further run, with no atom moved. All the others leave it out. In our tests on six compounds, our DFT code and VASP differed by 0.01 eV per atom on average in the coupling's effect on the formation energy.", "The hull is built from a list of measured and predicted phases of these elements, in the same method. Most of those were relaxed by a learned potential and then loosely by DFT, which in a few left the potential's cell as it was.", "In our tests the cohesive energies of 22 transition metals missed by 0.4 eV per atom on average, and a compound carries its elements' errors in proportion.", "The states at the Fermi level are averaged over about 0.1 eV.", "A label such as Sc1 counts that element's sites, in the structure's order.", "The formation energy is relative to hcp Sc (ferromagnetic in r²SCAN, unlike the real metal; the moments lower that metal by about 40 meV per Sc atom), fcc Au and N₂ molecules.", "Our list of phases has no other structure of this formula, so none was compared."], "structure": {"cell": {"a": 4.425, "b": 21.498, "c": 4.309}, "sites": [["Sc", "2a", 0, 0, 0], ["Sc", "4i", 0, 0.2047, 0], ["Sc", "4i", 0, 0.3988, 0], ["Sc", "4j", 0, 0.1027, 0.5], ["Au", "2c", 0.5, 0, 0.5], ["Au", "4j", 0, 0.3005, 0.5], ["N", "4i", 0, 0.1027, 0]], "relaxed_in": "r²SCAN", "before_relaxation": {"source": "a calculated one, made by putting other elements into a structure from the Materials Project or the Crystallography Open Database and relaxing it with the learned potential PET-OMat", "space_group": "Cmmm", "cell": {"a": 4.45, "b": 21.579, "c": 4.35}, "sites": [["Sc", "2a", 0, 0, 0], ["Sc", "4i", 0, 0.2034, 0], ["Sc", "4i", 0, 0.3989, 0], ["Sc", "4j", 0, 0.1011, 0.5], ["Au", "2c", 0.5, 0, 0.5], ["Au", "4j", 0, 0.2999, 0.5], ["N", "4i", 0, 0.1028, 0]]}}, "values": {"formation_energy_eV_per_atom": -1.207, "energy_above_hull_meV_per_atom": 46, "cohesive_energy_eV_per_atom": 5.21, "band_gap_eV": 0.0, "states_at_fermi_level_per_eV_per_atom": 0.9, "unenhanced_sommerfeld_coefficient_mJ_per_K2_per_mol_of_atoms": 2.12, "density_g_per_cm3": 7.56, "volume_Å3_per_atom": 17.08, "magnetic_order": "none", "formation_energy_with_spin_orbit_eV_per_atom": -1.234, "band_gap_with_spin_orbit_eV": 0.0, "states_at_fermi_level_with_spin_orbit_per_eV_per_atom": 0.93, "dimensions_of_bonding": 3, "is_polar": false, "nearest_neighbours_Å": {"Sc–N": 2.15, "Sc–Au": 2.98}, "neighbours": {"Sc1, Sc3 and Sc4": "2 N at 2.15 to 2.21 Å (178 to 180° apart), 8 Sc at 3.07 to 3.14 Å and 4 Au at 3.02 to 3.13 Å", "Sc2": "1 N at 2.19 Å, 6 Sc (2 at 2.95, 2 at 3.07 and 2 at 3.14 Å) and 6 Au (2 at 2.98 and 4 at 3.09 Å)", "Au1": "12 Sc (4 at 3.06, 4 at 3.09 and 4 at 3.13 Å) [cuboctahedron]", "Au2": "10 Sc at 2.98 to 3.09 Å and 2 Au at 3.10 Å [cuboctahedron]", "N": "6 Sc (2 at 2.15, 1 at 2.19 and 3 at 2.21 Å) [NSc₆ octahedron]"}, "lowest_mixture_of_other_formulas": [{"formula": "Sc3AuN", "space_group": "Imma", "share_of_atoms": 0.833, "formation_energy_eV_per_atom": -1.332, "structure_is_from": "OQMD"}, {"formula": "ScAu", "space_group": "Cmcm", "share_of_atoms": 0.167, "formation_energy_eV_per_atom": -0.86, "structure_is_by_analogy": true}], "energy_above_that_mixture_meV_per_atom": 46}, "notes_on_the_results": {"notes": ["The ScAu in the mixture lies 5 meV per atom below a measured form, which is in space group Pm-3m (COD 1510291).", "Weak moments appear on a coarse mesh of k-points, but the finest leaves only a net 0.30 μB in its cell of 12 atoms, which counts as a trace."]}, "run_times": {"relaxation_and_ground_state": ["The learned potential PET-MAD, first guess at the structure, which DFT may not use (12 atoms): 11 s on 4 vCPUs (AMD EPYC).", "Our DFT code, r²SCAN single point, 21 runs (12 atoms): from 13 s (168 k-points, light settings) to 42 s (168 k-points, spin-polarised, light settings) on 4 vCPUs (AMD EPYC), summing to 9.1 min.", "Our DFT code, r²SCAN single point, 3 runs (spin-polarised): from 25 s (12 atoms, 480 k-points) to 53 s (24 atoms, 98 k-points, light settings) on 16 vCPUs (AMD EPYC), summing to 2.2 min.", "Our DFT code, r²SCAN relaxation (12 atoms, 243 k-points, spin-polarised, 6 steps): 29 s on 16 vCPUs (AMD EPYC).", "Our DFT code, r²SCAN single point with band energies (12 atoms, 270 k-points, bands at 214 k-points): 16 s on 16 vCPUs (AMD EPYC).", "Our DFT code, r²SCAN single point with density of states (12 atoms, 100 k-points, 800-point k-mesh for the density of states): 12 s on 16 vCPUs (AMD EPYC).", "Our DFT code, r²SCAN+SOC single point with density of states (12 atoms, 100 k-points, 800-point k-mesh for the density of states): 31 s on 16 vCPUs (AMD EPYC).", "Together these used 96 vCPU-minutes."]}}